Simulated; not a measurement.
{"material": "amorphous SiO₂/largely crystalline HfO₂ with an oxide layer of 75% Po and 25% Ra", "family": "dipole layers between amorphous silica and largely crystalline hafnia", "design": {"dopant": "Ra", "codopant": "Po", "share": 75}, "added_cations_1e14_per_cm2": {"Po": 5.44, "Ra": 1.81}, "method": "Learned potentials made this structure. NEP89 quenched the two films, and PET-MAD relaxed them, and then, with every mass set to 25 u, melted the middle of the stack at 5000 K, held it at 3200 K for 4.5 ps, cooled it to 1400 K in 9 ps and then to 100 K, and relaxed it. r²SCAN at 500 eV (PAW, Γ point, dipole correction) then relaxed it for up to 12 steps, towards 0.12 eV/Å. Atoms tagged 0 stayed where the potentials put them, and those tagged 2 moved as one body. The undoped stacks' and crystalline oxides' values were calculated beforehand in the DFT code, with the same PAW files. A threshold shift is the vacuum step of a blank, which is the same stack with a layer of HfO₂, less this stack's.", "check_against_measurements": "This method missed its check: for six elements, differences between mean shifts were 0.32 V off, where 0.25 was allowed and predicting no change gives 0.44. That supports a large change's direction, and not its size. The other quantities are unchecked. No measured shift was compared for Po. No measured shift was compared for Ra.", "limits": "There is no silicon channel, gate metal or fixed charge, and the layer was put at the interface by hand. The potentials have no explicit long-range electrostatics. PET-MAD's energies favour large dipoles more than r²SCAN's do, so it probably exaggerates differences between layers. The slab's free faces can set its gap. The melt's height is fixed by an assumed volume for each oxide, which the added thickness mostly repeats.", "note": "This is one small glass. Its step scatters from glass to glass by 0.6 to 1.2 V, depending on the layer, so only the mean of many is a prediction. A state's shares are as the DFT code divides it among the atoms, and another division would give other shares.", "zero_of_the_shifts": "The blank only adds HfO₂ to HfO₂, which should shift nothing, yet its vacuum step lies 0.26 ± 0.05 V from that of the stack with no layer, for an unknown cause. So the zero of these shifts is unsure by about that much, and those from the blank were mostly more negative than the measured ones.", "threshold_shift_of_all_cells_V": {"mean": -1.266, "standard_error": 0.074, "cells": 126, "mean_from_the_stack_with_no_layer": -0.997}, "r2SCAN": {"vacuum_step_hafnia_less_silica_eV": -0.88, "slab_gap_eV": 2.609, "highest_filled_state_shares": {"O": 0.95, "Si": 0.0, "Hf": 0.05, "Po": 0.0, "Ra": 0.0}, "lowest_empty_state_shares": {"O": 0.48, "Si": 0.0, "Hf": 0.02, "Po": 0.5, "Ra": 0.0}, "threshold_shift_V": -0.509, "largest_force_left_eV_per_angstrom": 1.331, "dopants": {"Po": {"effective_coordination_number": 3.83, "oxygen_bond_angstrom": 2.094, "share_of_its_oxygens_on_Si": 0.3, "share_of_its_oxygens_on_Hf": 0.5}, "Ra": {"effective_coordination_number": 7.71, "oxygen_bond_angstrom": 2.873, "share_of_its_oxygens_on_Si": 0.12, "share_of_its_oxygens_on_Hf": 0.81}}, "Si_O_Si_bridges": 43, "oxygens_on_one_Si": 9, "O_O_bonds": 0}, "structure_from_the_learned_potentials": {"cell_angstrom": [10.5, 10.5, 30.0], "elements": "O O O Si O O Si Si O O O O O O Si O O Si Si O O O Si O O Si Si Si Si O O O Si Si O O O O O O O O O Si O Si O O O O O O Si Si Si O Si O Si O Si O O Si O Si Si O O O O O O O Hf O O O Hf O O O Hf O O O O Hf Hf Hf O Hf Hf Hf O Hf Hf O Hf O Hf Hf O O O Hf Hf O O O O O Hf O O O Hf O O O Hf Hf O Hf O Hf Hf O O O O O O O O O Hf O O O O O O O Po O O Po O Po O Ra Po Po O O O O Po O O O O O O Ra", "tags": "0010101110110011100001100000111101010111100011001100110001111111000011002121222112111212221121211121112122122111121222122221211111122211222212121111111111111111111111", "positions_angstrom": [[1.993, 1.491, 9.055], [4.124, 2.274, 7.658], [3.591, 9.89, 13.949], [9.264, 4.665, 6.134], [2.238, 5.095, 15.237], [5.684, 2.677, 5.627], [6.194, 10.041, 8.952], [3.635, 3.248, 11.517], [8.83, 2.859, 9.667], [8.797, 4.752, 7.688], [8.621, 6.989, 14.129], [0.906, 5.92, 10.126], [2.145, 7.383, 8.118], [10.11, 0.345, 8.81], [5.509, 5.591, 9.138], [1.177, 3.187, 18.875], [6.814, 4.697, 9.535], [0.971, 0.713, 8.047], [4.201, 2.12, 6.052], [4.209, 0.537, 5.69], [8.827, 8.846, 6.143], [2.633, 2.091, 12.016], [9.51, 1.391, 10.037], [0.707, 1.694, 6.765], [6.186, 9.282, 6.123], [2.077, 8.446, 6.885], [9.853, 7.606, 6.453], [4.667, 9.713, 6.511], [5.466, 1.062, 11.287], [5.308, 8.42, 12.459], [7.176, 6.948, 11.907], [4.962, 5.629, 7.735], [0.854, 7.152, 9.083], [1.232, 1.309, 12.174], [7.365, 2.613, 7.757], [3.67, 4.596, 12.386], [4.688, 10.034, 8.099], [4.198, 0.071, 11.393], [0.703, 7.415, 12.385], [0.833, 8.501, 10.047], [2.926, 8.388, 11.752], [10.065, 7.369, 8.079], [2.804, 2.816, 5.479], [7.881, 3.848, 8.675], [6.112, 0.904, 9.821], [8.019, 0.478, 12.661], [1.689, 9.894, 7.49], [1.978, 3.761, 7.756], [9.328, 5.791, 11.681], [6.312, 8.775, 9.988], [3.549, 8.567, 6.21], [7.71, 10.076, 8.147], [3.976, 9.374, 12.476], [0.445, 5.929, 11.719], [2.926, 2.761, 8.625], [8.186, 3.61, 5.46], [1.425, 3.113, 6.371], [8.605, 0.57, 11.114], [8.222, 6.132, 12.825], [6.403, 0.605, 12.502], [5.988, 7.702, 11.167], [0.938, 4.677, 12.572], [8.404, 1.705, 13.652], [1.348, 8.66, 11.56], [9.304, 6.249, 5.717], [7.235, 2.443, 6.135], [7.643, 9.903, 6.536], [7.726, 0.898, 5.844], [7.814, 4.666, 13.42], [3.416, 3.584, 9.934], [0.268, 4.088, 5.8], [0.856, 7.983, 5.902], [8.309, 4.873, 24.487], [9.457, 8.458, 20.746], [1.765, 3.12, 24.111], [9.437, 4.729, 20.679], [8.307, 1.374, 24.483], [0.294, 10.121, 22.726], [9.68, 8.37, 23.012], [4.198, 1.452, 20.886], [6.703, 6.236, 18.61], [0.292, 3.122, 22.724], [7.388, 8.463, 14.78], [9.339, 6.665, 18.796], [1.711, 4.905, 20.676], [3.016, 10.128, 22.528], [3.749, 8.393, 20.809], [1.766, 10.121, 24.113], [1.766, 6.62, 24.107], [7.016, 6.621, 24.115], [4.088, 3.174, 18.915], [2.74, 3.15, 20.409], [4.432, 8.373, 23.009], [2.946, 10.279, 20.419], [3.06, 8.373, 24.479], [7.939, 10.034, 20.42], [7.906, 6.646, 20.283], [6.871, 8.37, 20.372], [7.012, 3.12, 24.112], [6.637, 3.235, 18.786], [8.023, 3.026, 20.333], [0.29, 5.124, 19.247], [0.617, 1.372, 24.539], [6.909, 4.862, 20.754], [3.06, 4.87, 24.477], [9.68, 1.371, 23.012], [0.207, 1.338, 19.233], [5.869, 8.375, 24.54], [5.542, 3.12, 22.721], [4.067, 10.467, 18.82], [9.451, 1.341, 20.878], [1.331, 6.986, 19.323], [5.364, 1.513, 19.033], [3.018, 6.623, 22.523], [3.993, 6.161, 18.751], [5.544, 6.623, 22.725], [4.427, 1.37, 23.012], [0.619, 4.874, 24.537], [0.656, 1.796, 13.613], [8.268, 10.121, 22.528], [7.015, 10.121, 24.111], [9.678, 4.872, 23.012], [8.31, 8.371, 24.485], [5.454, 4.801, 19.322], [0.619, 8.368, 24.538], [2.988, 6.542, 20.403], [0.005, 8.409, 18.777], [0.131, 4.976, 17.199], [1.21, 9.878, 19.469], [1.678, 1.465, 20.657], [9.907, 3.794, 15.02], [8.266, 6.621, 22.529], [0.294, 6.62, 22.718], [5.868, 4.871, 24.536], [6.849, 1.333, 20.553], [9.063, 2.453, 18.63], [4.431, 4.871, 23.007], [5.866, 1.37, 24.538], [3.013, 3.117, 22.524], [3.058, 1.373, 24.487], [4.207, 4.86, 20.947], [8.264, 3.125, 22.527], [0.241, 1.056, 16.92], [5.546, 10.122, 22.719], [4.048, 5.32, 14.283], [5.143, 6.527, 10.392], [8.411, 9.073, 16.407], [4.756, 1.063, 15.13], [4.904, 3.772, 15.085], [1.13, 3.614, 16.15], [9.262, 10.195, 18.717], [5.091, 8.281, 17.671], [1.235, 10.264, 15.675], [8.109, 0.514, 17.073], [1.141, 10.183, 12.109], [6.144, 7.06, 15.448], [0.941, 8.746, 16.974], [6.794, 10.394, 18.509], [9.608, 3.346, 13.022], [6.08, 10.016, 15.378], [5.117, 2.602, 11.571], [0.257, 1.889, 10.996], [3.007, 0.612, 16.29], [5.624, 1.628, 16.899], [8.293, 9.576, 13.345], [7.683, 4.984, 16.273]]}, "structure_after_r2SCAN": {"cell_angstrom": [10.5, 10.5, 30.0], "elements": "O O O Si O O Si Si O O O O O O Si O O Si Si O O O Si O O Si Si Si Si O O O Si Si O O O O O O O O O Si O Si O O O O O O Si Si Si O Si O Si O Si O O Si O Si Si O O O O O O O Hf O O O Hf O O O Hf O O O O Hf Hf Hf O Hf Hf Hf O Hf Hf O Hf O Hf Hf O O O Hf Hf O O O O O Hf O O O Hf O O O Hf Hf O Hf O Hf Hf O O O O O O O O O Hf O O O O O O O Po O O Po O Po O Ra Po Po O O O O Po O O O O O O Ra", "tags": "0010101110110011100001100000111101010111100011001100110001111111000011002121222112111212221121211121112122122111121222122221211111122211222212121111111111111111111111", "positions_angstrom": [[1.993, 1.491, 9.055], [4.124, 2.274, 7.658], [3.609, 9.888, 13.755], [9.264, 4.665, 6.134], [2.382, 5.353, 15.366], [5.684, 2.677, 5.627], [6.199, 10.024, 8.926], [3.634, 3.271, 11.479], [8.818, 2.866, 9.684], [8.797, 4.752, 7.688], [8.152, 6.736, 14.004], [0.899, 5.914, 10.121], [2.145, 7.383, 8.118], [10.11, 0.345, 8.81], [5.342, 5.414, 8.982], [1.02, 3.413, 18.314], [6.73, 4.686, 9.444], [0.971, 0.713, 8.047], [4.201, 2.12, 6.052], [4.209, 0.537, 5.69], [8.827, 8.846, 6.143], [2.677, 2.013, 11.866], [9.496, 1.381, 10.004], [0.707, 1.694, 6.765], [6.186, 9.282, 6.123], [2.077, 8.446, 6.885], [9.853, 7.606, 6.453], [4.667, 9.713, 6.511], [5.494, 1.099, 11.211], [5.297, 8.352, 12.304], [6.818, 6.552, 11.728], [4.786, 5.258, 7.594], [0.854, 7.152, 9.083], [1.266, 1.276, 12.092], [7.365, 2.613, 7.757], [3.531, 4.58, 12.347], [4.688, 10.034, 8.099], [4.261, 0.051, 11.247], [0.75, 7.369, 12.397], [0.779, 8.491, 10.043], [2.927, 8.378, 11.594], [10.065, 7.369, 8.079], [2.804, 2.816, 5.479], [7.881, 3.848, 8.675], [6.165, 0.904, 9.77], [8.013, 0.281, 12.543], [1.689, 9.894, 7.49], [1.978, 3.761, 7.756], [9.213, 6.008, 11.507], [6.317, 8.712, 9.903], [3.549, 8.567, 6.21], [7.71, 10.076, 8.147], [3.988, 9.354, 12.306], [0.324, 5.939, 11.682], [2.926, 2.761, 8.625], [8.186, 3.61, 5.46], [1.425, 3.113, 6.371], [8.604, 0.504, 11.028], [8.021, 5.919, 12.605], [6.431, 0.669, 12.432], [5.86, 7.569, 10.963], [0.66, 4.634, 12.542], [8.602, 1.283, 13.658], [1.331, 8.623, 11.539], [9.304, 6.249, 5.717], [7.235, 2.443, 6.135], [7.643, 9.903, 6.536], [7.726, 0.898, 5.844], [7.757, 4.382, 13.034], [3.456, 3.602, 9.892], [0.268, 4.088, 5.8], [0.856, 7.983, 5.902], [7.842, 5.108, 24.082], [9.0, 8.679, 20.325], [1.298, 3.355, 23.706], [8.926, 5.124, 20.436], [7.84, 1.608, 24.077], [-0.173, 10.356, 22.32], [9.213, 8.605, 22.607], [3.763, 1.681, 20.473], [6.266, 6.418, 18.213], [-0.175, 3.357, 22.318], [6.947, 8.285, 14.401], [8.872, 6.825, 18.392], [1.226, 5.036, 20.271], [2.55, 10.363, 22.122], [3.266, 8.598, 20.35], [1.299, 10.356, 23.708], [1.299, 6.854, 23.701], [6.55, 6.855, 23.709], [3.747, 3.354, 18.467], [2.387, 3.365, 19.981], [3.965, 8.608, 22.604], [2.49, 10.483, 19.998], [2.593, 8.608, 24.074], [7.517, 10.252, 20.003], [7.466, 6.855, 19.904], [6.431, 8.59, 20.003], [6.546, 3.355, 23.706], [6.301, 3.442, 18.388], [7.599, 3.334, 20.005], [-0.249, 5.234, 18.881], [0.15, 1.606, 24.134], [6.415, 5.082, 20.389], [2.593, 5.105, 24.072], [9.213, 1.606, 22.606], [-0.225, 1.614, 18.812], [5.402, 8.609, 24.134], [5.075, 3.354, 22.316], [3.608, 10.719, 18.402], [8.988, 1.567, 20.433], [0.812, 7.168, 19.007], [4.98, 1.696, 18.651], [2.551, 6.857, 22.118], [3.505, 6.312, 18.383], [5.077, 6.857, 22.319], [3.96, 1.605, 22.606], [0.152, 5.108, 24.132], [0.793, 1.808, 13.543], [7.801, 10.356, 22.123], [6.548, 10.356, 23.706], [9.211, 5.106, 22.607], [7.843, 8.606, 24.08], [5.023, 5.0, 18.914], [0.152, 8.603, 24.132], [2.472, 6.728, 20.004], [-0.462, 8.599, 18.399], [-0.026, 5.337, 16.828], [0.757, 10.08, 19.102], [1.228, 1.726, 20.19], [9.747, 3.706, 14.948], [7.799, 6.856, 22.124], [-0.173, 6.855, 22.312], [5.401, 5.106, 24.131], [6.44, 1.548, 20.117], [9.02, 3.348, 18.533], [3.964, 5.106, 22.602], [5.399, 1.605, 24.132], [2.546, 3.351, 22.119], [2.592, 1.607, 24.082], [3.746, 5.049, 20.535], [7.797, 3.359, 22.122], [0.072, 1.415, 16.673], [5.079, 10.357, 22.313], [4.063, 5.633, 14.162], [4.945, 6.544, 10.062], [7.884, 8.949, 16.103], [4.512, 1.201, 14.798], [5.049, 4.14, 14.918], [1.11, 3.906, 16.109], [8.832, 10.48, 18.281], [4.607, 8.427, 17.383], [0.908, 10.546, 15.392], [7.469, 0.391, 16.522], [1.135, 10.144, 12.103], [5.52, 7.062, 15.035], [0.498, 8.969, 16.622], [6.342, 10.5, 18.1], [9.564, 3.192, 13.017], [5.916, 10.168, 15.093], [5.122, 2.62, 11.541], [0.244, 1.85, 10.966], [2.784, 0.887, 15.849], [5.425, 1.756, 16.496], [8.066, 9.275, 13.015], [7.5, 4.925, 16.099]]}, "run_times": ["melt and quench of 2 cells with the learned potential PET-MAD, 64 runs (166 atoms): 2,063 to 6,003 s each on 4 vCPUs (AMD EPYC, Intel Xeon).", "r²SCAN relaxation, 128 runs (166 atoms): 557 to 3,109 s each on 16 vCPUs (AMD EPYC, Intel Xeon).", "HSE06 single point, 4 runs (166 atoms): 847 to 1,569 s each on 16 vCPUs (AMD EPYC, Intel Xeon)."]}